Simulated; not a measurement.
{"material": "HfRu on AlP(001)", "family": "metallic compounds on III–V and II–VI semiconductors", "design": {"semiconductor": "AlP", "face": "(001)", "contact": "HfRu"}, "name": "HfRu on AlP(001)", "semiconductor": "AlP", "semiconductor_face": "(001)", "contact": "HfRu", "contact_structure": "relaxed from COD 1538250", "contact_space_group": "Pm-3m", "spin": "none, so any magnetic order is left out", "terminating_element": null, "segregated_element": null, "method": "Periodic cells of alternating semiconductor and contact, each with two interfaces and its own orientation of the contact, which takes the strain. The learned potential PET-MAD chose each cell's endings and arrangement. Our DFT code then relaxed all but the semiconductor's middle in r²SCAN (PAW, 480 eV). A barrier joins r²SCAN's Fermi level to the bulk's HSE06 band edges through the electrostatic potential in that middle, with spin–orbit coupling in the valence edge. It and the interface energy are means of the cell's two interfaces. The interface energy is against the bulk semiconductor and the strained contact, whose strain energy is the learned potential's, at the chemical potentials given, which are in the middle of any range that is left free, and against the pure element for any added atoms. That with no reservoir has each cell at the potentials that favour it least, of those that the two crystals allow. A relaxation has settled once its forces are under 0.12 eV/Å and the next step promises under 0.03 eV, or once they are under 0.35 eV/Å and two steps have gained under 0.03 eV.", "check_against_measurements": {"summary": "This method failed its comparison with measurements on such contacts. Against 47 published barriers of cleanly laid contacts on III–V crystals, nearly all pure metals and two on an antimony-covered face, it was 0.30 eV off (root mean square), and 0.19 eV too low on average. The difference between two contacts on one crystal was 0.22 eV off, which is worse than the 0.17 eV of predicting none, though the difference between two semiconductors under one metal did beat that. These compounds, the ordered alloys and interface energies are unchecked. So these values are this method's, and aren't known to be a real contact's.", "properties": {}}, "notes": ["every interface is clean and at 0 K; the search lets the outer 3 to 4 Å of each crystal mix, which for a reactive metal can take up most or all of the contact, as that may be only 11 Å thick", "the search is short and can miss the lowest arrangement, and the barriers have no image lowering or band bending", "the k-mesh is shifted to leave out the zone's centre, so states at a band's very edge aren't sampled; a negative barrier means that the Fermi level lies in the band, and its size is rough", "VASP supplied the band edges' small steps from the k-mesh to the true extrema, and the spin–orbit shift"], "caution": "Some of these results are doubtful; see the notes after them.", "electron_barrier_eV": 0.48, "hole_barrier_eV": 1.78, "hse06_band_gap_eV": 2.26, "interface_energy_J_per_m2": 1.21, "interface_energy_with_no_reservoir_J_per_m2": 1.95, "values_are": "means over the cells", "cells_without_a_result": 0, "barrier_standard_error_eV": 0.09, "barrier_standard_error_is": "from the difference between a cell's two interfaces", "chemical_potentials_against_the_elements_eV": {"Al": -0.75, "P": -0.75, "Hf": -0.86, "Ru": -0.86}, "cells": [{"contact_face": "(111)", "contact_strains_percent": [1.6, -2.2], "area_angstrom2": 89.8, "formula": "Al48Hf35P54Ru34", "electron_barrier_eV": 0.38, "hole_barrier_eV": 1.88, "interface_energy_J_per_m2": 1.24, "rough_electron_barriers_at_the_semiconductors_upper_and_lower_faces_from_the_field_in_its_middle_eV": [0.66, 0.1], "k_mesh": [4, 2, 1], "largest_force_eV_per_angstrom": 0.035, "relaxation_settled": true, "thickest_mixed_layer_angstrom": 0.0, "contact_atoms": 69, "contact_atoms_over_3.6_angstrom_from_the_semiconductors": 41, "structure_from_the_learned_potential": {"lattice_angstrom": [[-7.738, 0.0, 0.0], [-3.869, -11.608, 0.0], [3.702, 2.723, 36.208]], "species": ["Ru", "Ru", "Ru", "Ru", "Ru", "Hf", "Hf", "Hf", "Hf", "Hf", "Ru", "Ru", "Ru", "Ru", "Ru", "Hf", "Hf", "Hf", "Hf", "Hf", "P", "P", "P", "P", "P", "P", "Al", "Al", "Al", "Al", "Al", "Al", "P", "P", "P", "P", "P", "P", "Al", "Al", "Al", "Al", "Al", "Al", "P", "P", "P", "P", "P", "P", "Al", "Al", "Al", "Al", "Al", "Al", "P", "P", "P", "P", "P", "P", "Al", "Al", "Al", "Al", "Al", "Al", "P", "P", "P", "P", "P", "P", "Al", "Al", "Al", "Al", "Al", "Al", "P", "P", "P", "P", "P", "P", "Al", "Al", "Al", "Al", "Al", "Al", "P", "P", "P", "P", "P", "P", "Al", "Al", "Al", "Al", "Al", "Al", "P", "P", "P", "P", "P", "P", "Al", "Al", "Al", "Al", "Al", "Al", "P", "P", "P", "P", "P", "P", "Ru", "Ru", "Ru", "Ru", "Hf", "Hf", "Hf", "Hf", "Hf", "Ru", "Ru", "Ru", "Ru", "Ru", "Hf", "Hf", "Hf", "Hf", "Hf", "Ru", "Ru", "Ru", "Ru", "Ru", "Hf", "Hf", "Hf", "Hf", "Hf", "Ru", "Ru", "Ru", "Ru", "Ru", "Hf", "Hf", "Hf", "Hf", "Hf", "Ru", "Ru", "Ru", "Ru", "Ru", "Hf", "Hf", "Hf", "Hf", "Hf"], "cartesian_positions_angstrom": [[-5.595, -5.417, -14.359], [-5.598, -10.062, -14.354], [-9.452, -7.738, -14.326], [-5.625, -0.727, -14.282], [-1.754, -3.142, -14.285], [-6.84, -7.74, -13.434], [-3.016, -5.47, -13.396], [-10.757, -10.008, -13.394], [-6.957, -2.974, -13.296], [-3.096, -0.897, -13.29], [-8.173, -5.464, -12.645], [-8.174, -10.011, -12.643], [-0.486, -0.735, -12.557], [-4.355, -3.141, -12.558], [-4.256, -7.735, -12.352], [-5.664, -5.23, -11.701], [-5.663, -10.25, -11.697], [-9.314, -7.734, -11.4], [-1.788, -3.629, -11.301], [-5.663, -0.222, -11.289], [-3.881, -1.966, -10.507], [-7.753, -1.891, -10.498], [-3.59, -6.018, -10.453], [-3.594, -9.448, -10.447], [-7.856, -9.7, -10.265], [-7.854, -5.767, -10.266], [-5.809, -2.075, -8.988], [-1.941, -1.795, -8.984], [-5.738, -5.875, -8.92], [-5.741, -9.601, -8.918], [-9.654, -5.792, -8.77], [-9.656, -9.68, -8.768], [-5.836, -0.101, -7.566], [-1.966, -3.768, -7.563], [-5.81, -11.546, -7.556], [-5.806, -3.93, -7.558], [-5.777, -7.737, -7.517], [-9.647, -7.736, -7.439], [-7.703, -7.738, -6.113], [-7.754, -3.867, -6.163], [-3.864, -7.738, -6.112], [-3.881, -3.856, -6.148], [-3.887, -0.001, -6.163], [-0.014, -0.012, -6.15], [-7.738, -5.804, -4.788], [-7.738, -1.935, -4.788], [-3.869, -5.804, -4.788], [-3.869, -1.935, -4.788], [-7.738, -9.673, -4.788], [-3.869, -9.673, -4.788], [-5.804, -9.673, -3.42], [-5.804, -5.804, -3.42], [-9.673, -9.673, -3.42], [-1.935, -5.804, -3.42], [-1.935, -1.935, -3.42], [-5.804, -1.935, -3.42], [-5.804, -7.738, -2.052], [-5.804, -3.869, -2.052], [-9.673, -7.738, -2.052], [-1.935, -3.869, -2.052], [-1.935, 0.0, -2.052], [-5.804, 0.0, -2.052], [-3.869, -11.608, -0.684], [-3.869, -7.738, -0.684], [-7.738, -11.608, -0.684], [-7.738, -7.738, -0.684], [-7.738, -3.869, -0.684], [-3.869, -3.869, -0.684], [-3.869, -9.673, 0.684], [-3.869, -5.804, 0.684], [-7.738, -9.673, 0.684], [-7.738, -5.804, 0.684], [-7.738, -1.935, 0.684], [-3.869, -1.935, 0.684], [-5.804, -1.935, 2.052], [-9.673, -9.673, 2.052], [-1.935, -1.935, 2.052], [-5.804, -9.673, 2.052], [-5.804, -5.804, 2.052], [-1.935, -5.804, 2.052], [-9.673, -11.608, 3.42], [-9.673, -7.738, 3.42], [-5.804, -11.608, 3.42], [-5.804, -7.738, 3.42], [-5.804, -3.869, 3.42], [-1.935, -3.869, 3.42], [-3.869, -3.869, 4.788], [-7.738, -11.608, 4.788], [-7.738, -3.869, 4.788], [-3.869, -11.608, 4.788], [-3.869, -7.738, 4.788], [-7.738, -7.738, 4.788], [-3.89, -1.943, 6.187], [-7.756, -9.673, 6.154], [-7.734, -1.949, 6.168], [-3.822, -9.673, 6.132], [-3.866, -5.79, 6.168], [-7.759, -5.796, 6.187], [-5.774, -9.674, 7.414], [-1.932, -1.942, 7.524], [-5.802, -5.797, 7.526], [-9.672, -9.675, 7.555], [-5.826, -2.05, 7.578], [-1.957, -5.689, 7.577], [-5.751, -7.796, 8.812], [-5.749, -11.551, 8.811], [-9.706, -7.67, 8.903], [-5.835, -0.07, 8.905], [-1.948, -3.757, 9.02], [-5.815, -3.983, 9.022], [-7.698, -7.866, 10.128], [-7.693, -11.48, 10.13], [-3.885, -7.849, 10.293], [-3.884, -11.499, 10.293], [-7.756, -3.937, 10.49], [-3.886, -3.794, 10.496], [-8.16, -9.674, 11.515], [-6.812, -2.182, 11.959], [-2.943, -5.555, 11.961], [-3.752, -9.671, 11.972], [-6.723, -6.91, 12.066], [-2.851, -0.824, 12.072], [-8.366, -5.287, 12.584], [-4.498, -2.447, 12.588], [-4.426, -7.369, 12.669], [-0.554, -0.362, 12.669], [-9.38, -7.799, 13.064], [-9.382, -11.544, 13.074], [-6.131, -9.667, 13.186], [-5.63, -4.854, 13.247], [-1.759, -2.88, 13.247], [-7.002, -2.665, 14.288], [-3.132, -5.06, 14.286], [-10.946, -9.667, 14.346], [-6.974, -7.338, 14.387], [-3.106, -0.391, 14.39], [-8.273, -5.073, 15.235], [-4.404, -2.654, 15.238], [-4.403, -7.352, 15.284], [-0.539, -0.375, 15.287], [-8.316, -9.667, 15.372], [-9.58, -7.37, 16.19], [-5.7, -4.984, 16.172], [-1.83, -2.739, 16.175], [-5.716, -0.354, 16.193], [-5.757, -9.667, 16.229], [-3.146, -0.389, 17.188], [-10.925, -9.667, 17.18], [-7.008, -7.332, 17.18], [-3.135, -5.018, 17.144], [-7.006, -2.703, 17.145], [-8.337, -9.667, 18.117], [-4.443, -7.336, 18.099], [-8.302, -5.028, 18.092], [-4.435, -2.691, 18.089], [-0.582, -0.385, 18.11], [-1.858, -2.71, 19.027], [-5.759, -0.374, 19.051], [-5.764, -9.666, 19.062], [-9.609, -7.339, 19.032], [-5.73, -5.009, 19.03], [-3.184, -0.361, 20.027], [-10.927, -9.676, 20.029], [-7.048, -7.335, 19.993], [-3.154, -5.016, 19.985], [-7.042, -2.704, 19.982], [-8.306, -5.019, 20.937], [-4.463, -2.677, 20.885], [-0.625, -0.379, 20.942], [-8.37, -9.658, 20.946], [-4.468, -7.354, 20.891]]}, "structure_relaxed_in_r2scan": {"lattice_angstrom": [[-7.738, 0.0, 0.0], [-3.869, -11.608, 0.0], [3.693, 2.719, 36.191]], "species": ["Ru", "Ru", "Ru", "Ru", "Ru", "Hf", "Hf", "Hf", "Hf", "Hf", "Ru", "Ru", "Ru", "Ru", "Ru", "Hf", "Hf", "Hf", "Hf", "Hf", "P", "P", "P", "P", "P", "P", "Al", "Al", "Al", "Al", "Al", "Al", "P", "P", "P", "P", "P", "P", "Al", "Al", "Al", "Al", "Al", "Al", "P", "P", "P", "P", "P", "P", "Al", "Al", "Al", "Al", "Al", "Al", "P", "P", "P", "P", "P", "P", "Al", "Al", "Al", "Al", "Al", "Al", "P", "P", "P", "P", "P", "P", "Al", "Al", "Al", "Al", "Al", "Al", "P", "P", "P", "P", "P", "P", "Al", "Al", "Al", "Al", "Al", "Al", "P", "P", "P", "P", "P", "P", "Al", "Al", "Al", "Al", "Al", "Al", "P", "P", "P", "P", "P", "P", "Al", "Al", "Al", "Al", "Al", "Al", "P", "P", "P", "P", "P", "P", "Ru", "Ru", "Ru", "Ru", "Hf", "Hf", "Hf", "Hf", "Hf", "Ru", "Ru", "Ru", "Ru", "Ru", "Hf", "Hf", "Hf", "Hf", "Hf", "Ru", "Ru", "Ru", "Ru", "Ru", "Hf", "Hf", "Hf", "Hf", "Hf", "Ru", "Ru", "Ru", "Ru", "Ru", "Hf", "Hf", "Hf", "Hf", "Hf", "Ru", "Ru", "Ru", "Ru", "Ru", "Hf", "Hf", "Hf", "Hf", "Hf"], "cartesian_positions_angstrom": [[-5.576, -5.428, -14.402], [-5.581, -10.051, -14.397], [-9.425, -7.737, -14.376], [-5.604, -0.722, -14.312], [-1.733, -3.149, -14.312], [-6.835, -7.739, -13.476], [-3.004, -5.472, -13.442], [-10.744, -10.008, -13.434], [-6.954, -2.961, -13.246], [-3.096, -0.909, -13.232], [-8.148, -5.485, -12.647], [-8.147, -9.989, -12.642], [-0.505, -0.65, -12.561], [-4.367, -3.23, -12.558], [-4.218, -7.741, -12.348], [-5.663, -5.31, -11.73], [-5.658, -10.165, -11.726], [-9.298, -7.739, -11.428], [-1.82, -3.728, -11.251], [-5.708, -0.119, -11.225], [-3.898, -1.928, -10.529], [-7.765, -1.934, -10.524], [-3.567, -5.99, -10.455], [-3.566, -9.481, -10.44], [-7.848, -9.695, -10.272], [-7.853, -5.774, -10.277], [-5.818, -2.102, -9.034], [-1.949, -1.763, -9.034], [-5.703, -5.868, -8.908], [-5.697, -9.605, -8.902], [-9.652, -5.815, -8.776], [-9.647, -9.65, -8.768], [-5.842, -0.099, -7.592], [-1.976, -3.765, -7.59], [-5.808, -11.551, -7.552], [-5.81, -3.923, -7.554], [-5.766, -7.735, -7.511], [-9.634, -7.732, -7.414], [-7.696, -7.738, -6.114], [-7.773, -3.866, -6.187], [-3.851, -7.738, -6.114], [-3.872, -3.855, -6.167], [-3.902, -0.002, -6.187], [-0.001, -0.014, -6.168], [-7.738, -5.804, -4.788], [-7.738, -1.935, -4.788], [-3.869, -5.804, -4.788], [-3.869, -1.935, -4.788], [-7.738, -9.673, -4.788], [-3.869, -9.673, -4.788], [-5.804, -9.673, -3.42], [-5.804, -5.804, -3.42], [-9.673, -9.673, -3.42], [-1.935, -5.804, -3.42], [-1.935, -1.935, -3.42], [-5.804, -1.935, -3.42], [-5.804, -7.738, -2.052], [-5.804, -3.869, -2.052], [-9.673, -7.738, -2.052], [-1.935, -3.869, -2.052], [-1.935, 0.0, -2.052], [-5.804, 0.0, -2.052], [-3.869, -11.608, -0.684], [-3.869, -7.738, -0.684], [-7.738, -11.608, -0.684], [-7.738, -7.738, -0.684], [-7.738, -3.869, -0.684], [-3.869, -3.869, -0.684], [-3.869, -9.673, 0.684], [-3.869, -5.804, 0.684], [-7.738, -9.673, 0.684], [-7.738, -5.804, 0.684], [-7.738, -1.935, 0.684], [-3.869, -1.935, 0.684], [-5.804, -1.935, 2.052], [-9.673, -9.673, 2.052], [-1.935, -1.935, 2.052], [-5.804, -9.673, 2.052], [-5.804, -5.804, 2.052], [-1.935, -5.804, 2.052], [-9.673, -11.608, 3.42], [-9.673, -7.738, 3.42], [-5.804, -11.608, 3.42], [-5.804, -7.738, 3.42], [-5.804, -3.869, 3.42], [-1.935, -3.869, 3.42], [-3.869, -3.869, 4.788], [-7.738, -11.608, 4.788], [-7.738, -3.869, 4.788], [-3.869, -11.608, 4.788], [-3.869, -7.738, 4.788], [-7.738, -7.738, 4.788], [-3.889, -1.94, 6.178], [-7.752, -9.673, 6.141], [-7.734, -1.946, 6.163], [-3.818, -9.673, 6.126], [-3.864, -5.793, 6.162], [-7.757, -5.798, 6.178], [-5.772, -9.674, 7.418], [-1.932, -1.939, 7.531], [-5.801, -5.8, 7.532], [-9.662, -9.674, 7.552], [-5.824, -2.047, 7.583], [-1.954, -5.691, 7.582], [-5.755, -7.8, 8.814], [-5.759, -11.548, 8.815], [-9.678, -7.682, 8.897], [-5.813, -0.057, 8.899], [-1.954, -3.759, 9.014], [-5.823, -3.979, 9.015], [-7.692, -7.884, 10.168], [-7.696, -11.463, 10.17], [-3.87, -7.882, 10.268], [-3.875, -11.464, 10.27], [-7.768, -3.9, 10.486], [-3.898, -3.836, 10.486], [-8.24, -9.672, 11.573], [-6.822, -2.179, 11.927], [-2.951, -5.558, 11.925], [-3.797, -9.67, 11.999], [-6.703, -6.88, 12.067], [-2.836, -0.85, 12.07], [-8.395, -5.279, 12.572], [-4.525, -2.458, 12.574], [-4.436, -7.364, 12.628], [-0.567, -0.369, 12.633], [-9.422, -7.75, 13.139], [-9.427, -11.596, 13.143], [-6.161, -9.673, 13.201], [-5.628, -4.839, 13.268], [-1.758, -2.892, 13.266], [-6.995, -2.654, 14.301], [-3.122, -5.075, 14.299], [-10.955, -9.671, 14.35], [-6.988, -7.352, 14.386], [-3.12, -0.381, 14.391], [-8.263, -5.066, 15.242], [-4.398, -2.658, 15.244], [-4.403, -7.359, 15.282], [-0.54, -0.371, 15.291], [-8.324, -9.67, 15.363], [-9.581, -7.369, 16.19], [-5.694, -4.995, 16.163], [-1.826, -2.728, 16.167], [-5.717, -0.362, 16.198], [-5.746, -9.67, 16.223], [-3.148, -0.382, 17.179], [-10.919, -9.67, 17.178], [-7.003, -7.346, 17.165], [-3.126, -5.016, 17.116], [-6.995, -2.703, 17.126], [-8.33, -9.669, 18.11], [-4.437, -7.34, 18.067], [-8.29, -5.028, 18.064], [-4.428, -2.692, 18.062], [-0.577, -0.383, 18.089], [-1.85, -2.704, 18.998], [-5.755, -0.371, 19.044], [-5.764, -9.677, 19.056], [-9.6, -7.343, 19.004], [-5.718, -5.016, 19.004], [-3.171, -0.37, 19.991], [-10.919, -9.675, 19.991], [-7.035, -7.336, 19.948], [-3.143, -5.021, 19.931], [-7.031, -2.707, 19.935], [-8.3, -5.022, 20.882], [-4.451, -2.668, 20.843], [-0.625, -0.378, 20.943], [-8.371, -9.665, 20.949], [-4.456, -7.372, 20.851]]}}, {"contact_face": "(110)", "contact_strains_percent": [3.7, -2.2], "area_angstrom2": 89.8, "formula": "Al48Hf39P54Ru36", "electron_barrier_eV": 0.48, "hole_barrier_eV": 1.77, "interface_energy_J_per_m2": 1.28, "depth_of_the_deepest_atom_whose_bonding_differs_from_the_bulks_angstrom": 4.2, "k_mesh": [6, 2, 1], "largest_force_eV_per_angstrom": 0.019, "relaxation_settled": true, "thickest_mixed_layer_angstrom": 0.6, "contact_atoms": 75, "contact_atoms_over_3.6_angstrom_from_the_semiconductors": 48, "structure_from_the_learned_potential": {"lattice_angstrom": [[3.869, 3.869, 0.0], [-11.608, 11.608, 0.0], [-3.515, 1.976, 37.368]], "species": ["Hf", "Hf", "Hf", "Hf", "Hf", "Hf", "Ru", "Ru", "Ru", "Ru", "Ru", "Ru", "Hf", "Ru", "Ru", "Ru", "Ru", "Ru", "Ru", "Hf", "Hf", "Hf", "Hf", "Hf", "P", "P", "P", "P", "P", "Hf", "Hf", "P", "Al", "Al", "Al", "Al", "Al", "Al", "P", "P", "P", "P", "P", "P", "Al", "Al", "Al", "Al", "Al", "Al", "P", "P", "P", "P", "P", "P", "Al", "Al", "Al", "Al", "Al", "Al", "P", "P", "P", "P", "P", "P", "Al", "Al", "Al", "Al", "Al", "Al", "P", "P", "P", "P", "P", "P", "Al", "Al", "Al", "Al", "Al", "Al", "P", "P", "P", "P", "P", "P", "Al", "Al", "Al", "Al", "Al", "Al", "P", "P", "P", "P", "P", "P", "Al", "Al", "Al", "Al", "Al", "Al", "P", "P", "P", "P", "P", "P", "Al", "Al", "Al", "Al", "Al", "Hf", "P", "P", "Al", "P", "P", "P", "P", "Hf", "Ru", "Ru", "Ru", "Hf", "Hf", "Hf", "Hf", "Hf", "Ru", "Ru", "Ru", "Ru", "Ru", "Ru", "Ru", "Ru", "Ru", "Hf", "Hf", "Hf", "Hf", "Hf", "Hf", "Ru", "Ru", "Ru", "Ru", "Ru", "Ru", "Hf", "Hf", "Hf", "Hf", "Hf", "Hf", "Ru", "Ru", "Ru", "Ru", "Ru", "Ru", "Hf", "Hf", "Hf", "Hf", "Hf", "Hf"], "cartesian_positions_angstrom": [[1.248, 3.407, -14.685], [-1.33, 8.679, -14.693], [-1.971, 4.184, -14.679], [-7.125, 14.351, -14.665], [-4.566, 9.289, -14.671], [-7.793, 9.873, -14.63], [-0.055, 6.092, -14.667], [-3.263, 6.721, -14.677], [-6.484, 7.34, -14.673], [-0.668, 1.494, -14.66], [-9.084, 12.449, -14.653], [-5.859, 11.815, -14.653], [1.551, 5.741, -12.563], [-2.998, 8.965, -12.565], [-3.586, 4.508, -12.489], [2.89, 3.091, -12.498], [-9.416, 10.176, -12.448], [-6.205, 9.552, -12.478], [-0.377, 3.799, -12.358], [-7.476, 12.071, -12.257], [-1.718, 6.533, -12.275], [-4.898, 7.09, -12.297], [0.965, 1.078, -12.309], [-4.246, 11.512, -12.23], [-7.772, 9.848, -10.58], [-3.796, 9.652, -10.429], [-0.229, 5.46, -10.376], [-8.071, 13.662, -10.311], [-3.826, 5.723, -10.325], [-2.363, 3.592, -10.149], [1.86, 3.987, -10.158], [-0.214, 2.15, -10.288], [-5.86, 13.494, -9.206], [-5.842, 5.874, -8.973], [-5.813, 9.668, -9.158], [-1.959, 6.083, -8.88], [-9.952, 13.277, -8.638], [-0.935, 1.96, -8.033], [-5.79, 11.592, -7.718], [-5.825, 7.807, -7.622], [-1.987, 4.022, -7.498], [-1.948, 7.887, -7.47], [1.939, 3.782, -7.453], [-9.602, 11.328, -7.507], [-3.891, 11.62, -6.228], [-7.642, 11.583, -6.195], [-3.904, 3.88, -6.104], [-3.946, 7.76, -6.162], [0.084, -0.035, -6.144], [0.005, 3.887, -6.119], [-7.738, 9.673, -4.788], [-7.738, 13.542, -4.788], [-3.869, 5.804, -4.788], [-3.869, 9.673, -4.788], [0.0, 1.935, -4.788], [0.0, 5.804, -4.788], [-1.935, 9.673, -3.42], [-5.804, 9.673, -3.42], [1.935, 5.804, -3.42], [-1.935, 5.804, -3.42], [-5.804, 13.542, -3.42], [-9.673, 13.542, -3.42], [-5.804, 7.738, -2.052], [-5.804, 11.608, -2.052], [-1.935, 3.869, -2.052], [-1.935, 7.738, -2.052], [-9.673, 11.608, -2.052], [1.935, 3.869, -2.052], [-3.869, 3.869, -0.684], [-3.869, 7.738, -0.684], [0.0, 0.0, -0.684], [0.0, 3.869, -0.684], [-7.738, 7.738, -0.684], [-7.738, 11.608, -0.684], [-3.869, 5.804, 0.684], [-3.869, 9.673, 0.684], [0.0, 1.935, 0.684], [0.0, 5.804, 0.684], [-7.738, 9.673, 0.684], [-7.738, 13.542, 0.684], [1.935, 5.804, 2.052], [-1.935, 5.804, 2.052], [-5.804, 13.542, 2.052], [1.935, 1.935, 2.052], [-5.804, 5.804, 2.052], [-5.804, 9.673, 2.052], [-1.935, 3.869, 3.42], [-1.935, 7.738, 3.42], [-9.673, 11.608, 3.42], [1.935, 3.869, 3.42], [-5.804, 7.738, 3.42], [-5.804, 11.608, 3.42], [0.0, 0.0, 4.788], [0.0, 3.869, 4.788], [-7.738, 7.738, 4.788], [-7.738, 11.608, 4.788], [-3.869, 3.869, 4.788], [-3.869, 7.738, 4.788], [0.027, 1.944, 6.181], [0.008, 5.781, 6.21], [-7.801, 9.684, 6.151], [-7.722, 13.534, 6.17], [-3.824, 5.799, 6.166], [-3.915, 9.682, 6.134], [-5.816, 5.814, 7.412], [-5.87, 9.747, 7.465], [-9.633, 13.507, 7.539], [-1.899, 1.946, 7.558], [-5.824, 13.539, 7.579], [-1.925, 5.742, 7.614], [-5.956, 7.782, 8.75], [-1.885, 7.784, 8.768], [2.136, 3.861, 8.886], [-5.858, 11.59, 8.968], [-9.633, 11.597, 8.98], [-1.926, 3.782, 9.084], [-3.958, 7.937, 9.851], [0.192, 3.805, 10.1], [-3.891, 11.627, 10.264], [-11.514, 11.598, 10.397], [-7.751, 11.561, 10.404], [-1.395, 8.046, 11.298], [-0.402, 5.716, 11.453], [-3.508, 9.618, 11.493], [-2.332, 3.233, 11.516], [-3.757, 6.41, 11.582], [0.279, 2.068, 11.743], [-7.955, 9.51, 11.8], [-7.736, 13.511, 11.884], [-2.271, 5.392, 13.432], [1.952, 2.2, 13.465], [-5.856, 13.179, 13.468], [-3.519, 8.081, 13.502], [0.9, 4.68, 13.483], [-4.848, 10.671, 13.485], [-11.38, 11.7, 13.505], [-5.553, 6.28, 13.519], [-8.001, 11.451, 13.516], [-0.257, 7.266, 13.595], [-1.049, 2.727, 13.622], [-6.78, 8.75, 13.73], [-3.875, 5.76, 15.748], [-9.689, 11.572, 15.767], [-0.678, 5.046, 15.798], [2.53, 4.378, 15.808], [-3.214, 10.311, 15.806], [-6.42, 11.016, 15.818], [-1.936, 7.692, 15.762], [-8.35, 9.057, 15.837], [0.588, 2.459, 15.84], [-2.616, 3.122, 15.84], [-5.128, 8.399, 15.839], [-7.748, 13.502, 15.841], [-6.755, 8.692, 18.114], [-3.538, 8.016, 18.1], [-6.139, 13.209, 18.123], [-1.002, 2.816, 18.123], [-9.37, 13.795, 18.119], [-0.341, 7.361, 18.103], [-4.829, 10.638, 18.113], [-5.479, 6.085, 18.1], [-8.066, 11.271, 18.124], [0.936, 4.744, 18.118], [-11.309, 11.861, 18.127], [-2.272, 5.425, 18.103], [-3.216, 10.292, 20.383], [-3.875, 5.761, 20.397], [-6.447, 10.946, 20.381], [2.55, 4.437, 20.393], [-9.69, 11.567, 20.387], [-0.67, 5.092, 20.398], [-5.162, 8.368, 20.384], [-1.943, 7.698, 20.394], [-8.386, 9.018, 20.4], [0.622, 2.493, 20.42], [-7.752, 13.502, 20.42], [-2.597, 3.146, 20.399]]}, "structure_relaxed_in_r2scan": {"lattice_angstrom": [[3.869, 3.869, 0.0], [-11.608, 11.608, 0.0], [-3.553, 1.955, 37.34]], "species": ["Hf", "Hf", "Hf", "Hf", "Hf", "Hf", "Ru", "Ru", "Ru", "Ru", "Ru", "Ru", "Hf", "Ru", "Ru", "Ru", "Ru", "Ru", "Ru", "Hf", "Hf", "Hf", "Hf", "Hf", "P", "P", "P", "P", "P", "Hf", "Hf", "P", "Al", "Al", "Al", "Al", "Al", "Al", "P", "P", "P", "P", "P", "P", "Al", "Al", "Al", "Al", "Al", "Al", "P", "P", "P", "P", "P", "P", "Al", "Al", "Al", "Al", "Al", "Al", "P", "P", "P", "P", "P", "P", "Al", "Al", "Al", "Al", "Al", "Al", "P", "P", "P", "P", "P", "P", "Al", "Al", "Al", "Al", "Al", "Al", "P", "P", "P", "P", "P", "P", "Al", "Al", "Al", "Al", "Al", "Al", "P", "P", "P", "P", "P", "P", "Al", "Al", "Al", "Al", "Al", "Al", "P", "P", "P", "P", "P", "P", "Al", "Al", "Al", "Al", "Al", "Hf", "P", "P", "Al", "P", "P", "P", "P", "Hf", "Ru", "Ru", "Ru", "Hf", "Hf", "Hf", "Hf", "Hf", "Ru", "Ru", "Ru", "Ru", "Ru", "Ru", "Ru", "Ru", "Ru", "Hf", "Hf", "Hf", "Hf", "Hf", "Hf", "Ru", "Ru", "Ru", "Ru", "Ru", "Ru", "Hf", "Hf", "Hf", "Hf", "Hf", "Hf", "Ru", "Ru", "Ru", "Ru", "Ru", "Ru", "Hf", "Hf", "Hf", "Hf", "Hf", "Hf"], "cartesian_positions_angstrom": [[1.256, 3.442, -14.652], [-1.308, 8.695, -14.68], [-1.955, 4.202, -14.66], [-7.121, 14.382, -14.662], [-4.556, 9.307, -14.695], [-7.781, 9.895, -14.641], [-0.036, 6.108, -14.67], [-3.256, 6.758, -14.674], [-6.486, 7.359, -14.69], [-0.649, 1.525, -14.655], [-9.058, 12.467, -14.64], [-5.853, 11.839, -14.666], [1.595, 5.757, -12.514], [-3.055, 9.0, -12.542], [-3.578, 4.484, -12.471], [2.963, 3.117, -12.442], [-9.35, 10.164, -12.414], [-6.233, 9.583, -12.471], [-0.358, 3.841, -12.36], [-7.442, 12.103, -12.262], [-1.686, 6.548, -12.293], [-4.905, 7.106, -12.335], [1.009, 1.108, -12.31], [-4.264, 11.482, -12.263], [-7.759, 9.784, -10.584], [-3.772, 9.675, -10.372], [-0.247, 5.464, -10.327], [-8.141, 13.605, -10.262], [-3.826, 5.784, -10.332], [-2.415, 3.618, -10.142], [1.818, 3.986, -10.14], [-0.311, 2.192, -10.359], [-5.883, 13.515, -9.231], [-5.811, 5.883, -8.948], [-5.796, 9.672, -9.155], [-1.987, 6.067, -8.851], [-9.988, 13.294, -8.598], [-0.907, 1.968, -8.037], [-5.802, 11.607, -7.729], [-5.816, 7.818, -7.602], [-2.005, 3.999, -7.482], [-1.949, 7.884, -7.463], [1.922, 3.807, -7.456], [-9.602, 11.32, -7.511], [-3.9, 11.621, -6.242], [-7.648, 11.586, -6.208], [-3.911, 3.869, -6.103], [-3.94, 7.761, -6.162], [0.074, -0.024, -6.168], [-0.01, 3.88, -6.13], [-7.738, 9.673, -4.788], [-7.738, 13.542, -4.788], [-3.869, 5.804, -4.788], [-3.869, 9.673, -4.788], [0.0, 1.935, -4.788], [0.0, 5.804, -4.788], [-1.935, 9.673, -3.42], [-5.804, 9.673, -3.42], [1.935, 5.804, -3.42], [-1.935, 5.804, -3.42], [-5.804, 13.542, -3.42], [-9.673, 13.542, -3.42], [-5.804, 7.738, -2.052], [-5.804, 11.608, -2.052], [-1.935, 3.869, -2.052], [-1.935, 7.738, -2.052], [-9.673, 11.608, -2.052], [1.935, 3.869, -2.052], [-3.869, 3.869, -0.684], [-3.869, 7.738, -0.684], [0.0, 0.0, -0.684], [0.0, 3.869, -0.684], [-7.738, 7.738, -0.684], [-7.738, 11.608, -0.684], [-3.869, 5.804, 0.684], [-3.869, 9.673, 0.684], [0.0, 1.935, 0.684], [0.0, 5.804, 0.684], [-7.738, 9.673, 0.684], [-7.738, 13.542, 0.684], [1.935, 5.804, 2.052], [-1.935, 5.804, 2.052], [-5.804, 13.542, 2.052], [1.935, 1.935, 2.052], [-5.804, 5.804, 2.052], [-5.804, 9.673, 2.052], [-1.935, 3.869, 3.42], [-1.935, 7.738, 3.42], [-9.673, 11.608, 3.42], [1.935, 3.869, 3.42], [-5.804, 7.738, 3.42], [-5.804, 11.608, 3.42], [0.0, 0.0, 4.788], [0.0, 3.869, 4.788], [-7.738, 7.738, 4.788], [-7.738, 11.608, 4.788], [-3.869, 3.869, 4.788], [-3.869, 7.738, 4.788], [0.028, 1.939, 6.17], [0.012, 5.785, 6.192], [-7.796, 9.685, 6.142], [-7.72, 13.534, 6.167], [-3.826, 5.796, 6.16], [-3.906, 9.684, 6.129], [-5.812, 5.808, 7.435], [-5.864, 9.746, 7.464], [-9.637, 13.504, 7.541], [-1.896, 1.954, 7.553], [-5.816, 13.542, 7.584], [-1.914, 5.747, 7.609], [-5.96, 7.786, 8.741], [-1.897, 7.772, 8.772], [2.126, 3.86, 8.867], [-5.837, 11.593, 8.955], [-9.626, 11.598, 8.98], [-1.897, 3.795, 9.05], [-3.964, 7.932, 9.86], [0.194, 3.804, 10.096], [-3.878, 11.644, 10.275], [-11.534, 11.586, 10.376], [-7.721, 11.577, 10.399], [-1.337, 8.093, 11.303], [-0.388, 5.732, 11.442], [-3.496, 9.624, 11.475], [-2.33, 3.283, 11.486], [-3.753, 6.401, 11.573], [0.229, 2.057, 11.708], [-7.938, 9.54, 11.78], [-7.763, 13.526, 11.876], [-2.304, 5.412, 13.443], [1.907, 2.212, 13.429], [-5.85, 13.175, 13.433], [-3.645, 8.117, 13.505], [0.904, 4.687, 13.499], [-4.898, 10.641, 13.488], [-11.406, 11.709, 13.49], [-5.602, 6.293, 13.511], [-8.013, 11.454, 13.499], [-0.217, 7.24, 13.569], [-1.057, 2.726, 13.593], [-6.829, 8.704, 13.706], [-3.898, 5.772, 15.752], [-9.718, 11.574, 15.752], [-0.704, 5.061, 15.805], [2.514, 4.401, 15.797], [-3.259, 10.308, 15.816], [-6.467, 11.003, 15.803], [-1.964, 7.705, 15.714], [-8.397, 9.05, 15.822], [0.572, 2.474, 15.836], [-2.639, 3.144, 15.839], [-5.168, 8.391, 15.831], [-7.774, 13.508, 15.814], [-6.789, 8.691, 18.104], [-3.57, 8.022, 18.088], [-6.171, 13.207, 18.098], [-1.03, 2.831, 18.115], [-9.396, 13.806, 18.098], [-0.373, 7.374, 18.09], [-4.858, 10.635, 18.093], [-5.51, 6.087, 18.079], [-8.097, 11.265, 18.092], [0.911, 4.761, 18.104], [-11.331, 11.872, 18.101], [-2.298, 5.443, 18.082], [-3.244, 10.294, 20.369], [-3.899, 5.764, 20.389], [-6.474, 10.94, 20.356], [2.52, 4.449, 20.381], [-9.72, 11.568, 20.366], [-0.693, 5.103, 20.388], [-5.19, 8.368, 20.378], [-1.97, 7.705, 20.398], [-8.416, 9.014, 20.381], [0.596, 2.5, 20.403], [-7.781, 13.505, 20.395], [-2.622, 3.16, 20.394]]}}, {"contact_face": "(110)", "contact_strains_percent": [3.7, -2.2], "area_angstrom2": 89.8, "formula": "Al48Hf39P53Ru36", "electron_barrier_eV": 0.4, "hole_barrier_eV": 1.86, "interface_energy_J_per_m2": 1.34, "rough_electron_barriers_at_the_semiconductors_upper_and_lower_faces_from_the_field_in_its_middle_eV": [0.58, 0.21], "k_mesh": [4, 2, 1], "largest_force_eV_per_angstrom": 0.109, "relaxation_settled": true, "thickest_mixed_layer_angstrom": 0.9, "contact_atoms": 75, "contact_atoms_over_3.6_angstrom_from_the_semiconductors": 48, "structure_from_the_learned_potential": {"lattice_angstrom": [[7.738, 0.0, 0.0], [0.0, 11.608, 0.0], [2.355, 3.847, 37.18]], "species": ["Hf", "Hf", "Hf", "Hf", "Hf", "Ru", "Hf", "Ru", "Ru", "Ru", "Ru", "Ru", "Ru", "Ru", "Ru", "Ru", "Ru", "Ru", "Hf", "Hf", "Hf", "Hf", "Hf", "Hf", "P", "P", "P", "P", "P", "Hf", "Hf", "P", "Al", "Al", "Al", "Al", "Al", "Al", "P", "P", "P", "P", "P", "P", "Al", "Al", "Al", "Al", "Al", "Al", "P", "P", "P", "P", "P", "P", "Al", "Al", "Al", "Al", "Al", "Al", "P", "P", "P", "P", "P", "P", "Al", "Al", "Al", "Al", "Al", "Al", "P", "P", "P", "P", "P", "P", "Al", "Al", "Al", "Al", "Al", "Al", "P", "P", "P", "P", "P", "P", "Al", "Al", "Al", "Al", "Al", "Al", "P", "P", "P", "P", "P", "P", "Al", "Al", "Al", "Al", "Al", "Al", "P", "P", "P", "P", "P", "P", "Al", "Al", "Al", "Al", "Al", "Hf", "Al", "P", "P", "P", "P", "P", "Hf", "Hf", "Hf", "Hf", "Ru", "Hf", "Ru", "Ru", "Ru", "Hf", "Ru", "Ru", "Ru", "Ru", "Ru", "Ru", "Ru", "Hf", "Ru", "Hf", "Hf", "Hf", "Hf", "Hf", "Ru", "Ru", "Ru", "Ru", "Ru", "Ru", "Hf", "Hf", "Hf", "Hf", "Hf", "Hf", "Ru", "Ru", "Ru", "Ru", "Ru", "Ru", "Hf", "Hf", "Hf", "Hf", "Hf", "Hf"], "cartesian_positions_angstrom": [[0.011, 1.934, -14.839], [5.171, 3.866, -14.82], [2.589, 11.611, -14.815], [0.012, 7.738, -14.771], [2.583, 5.803, -14.71], [2.592, 2.935, -14.766], [5.173, 9.671, -14.711], [5.169, 0.936, -14.769], [5.156, 6.774, -14.763], [2.602, 8.7, -14.755], [0.01, 4.824, -14.737], [0.011, 10.65, -14.731], [1.261, 1.038, -12.691], [6.498, 2.828, -12.692], [1.298, 6.775, -12.584], [6.457, 8.695, -12.585], [3.942, 4.773, -12.541], [3.815, 10.71, -12.537], [6.451, 5.909, -12.559], [1.311, 9.568, -12.542], [3.882, 1.943, -12.5], [1.263, 3.902, -12.292], [3.881, 7.737, -12.272], [6.491, 11.573, -12.296], [0.011, 1.931, -10.56], [7.466, 9.758, -10.446], [0.25, 5.709, -10.435], [4.077, 5.86, -10.384], [3.656, 9.613, -10.384], [2.156, 0.19, -10.483], [5.635, 3.703, -10.482], [3.878, 1.953, -9.858], [6.038, 6.032, -8.975], [5.627, 9.661, -9.009], [2.107, 5.818, -9.013], [1.681, 9.446, -8.992], [1.78, 2.195, -8.707], [5.966, 1.68, -8.71], [1.845, 11.583, -7.626], [5.898, 3.895, -7.618], [5.809, 7.81, -7.522], [1.927, 7.674, -7.529], [5.773, 11.429, -7.42], [1.962, 4.054, -7.418], [3.779, -0.007, -6.16], [3.958, 3.876, -6.16], [3.865, 7.739, -6.142], [-0.004, -0.024, -6.13], [0.006, 3.894, -6.126], [0.001, 7.738, -6.137], [3.869, 1.935, -4.788], [3.869, 5.804, -4.788], [3.869, 9.673, -4.788], [0.0, 1.935, -4.788], [0.0, 5.804, -4.788], [0.0, 9.673, -4.788], [5.804, 9.673, -3.42], [5.804, 1.935, -3.42], [5.804, 5.804, -3.42], [1.935, 9.673, -3.42], [1.935, 1.935, -3.42], [1.935, 5.804, -3.42], [5.804, 11.608, -2.052], [5.804, 3.869, -2.052], [5.804, 7.738, -2.052], [1.935, 11.608, -2.052], [1.935, 3.869, -2.052], [1.935, 7.738, -2.052], [0.0, 7.738, -0.684], [0.0, 0.0, -0.684], [0.0, 3.869, -0.684], [3.869, 7.738, -0.684], [3.869, 0.0, -0.684], [3.869, 3.869, -0.684], [0.0, 9.673, 0.684], [0.0, 1.935, 0.684], [0.0, 5.804, 0.684], [3.869, 9.673, 0.684], [3.869, 1.935, 0.684], [3.869, 5.804, 0.684], [1.935, 5.804, 2.052], [1.935, 9.673, 2.052], [1.935, 1.935, 2.052], [5.804, 5.804, 2.052], [5.804, 9.673, 2.052], [5.804, 1.935, 2.052], [1.935, 7.738, 3.42], [1.935, 11.608, 3.42], [1.935, 3.869, 3.42], [5.804, 7.738, 3.42], [5.804, 11.608, 3.42], [5.804, 3.869, 3.42], [3.869, 3.869, 4.788], [3.869, 7.738, 4.788], [3.869, 0.0, 4.788], [7.738, 3.869, 4.788], [7.738, 7.738, 4.788], [7.738, 0.0, 4.788], [3.83, 5.786, 6.164], [3.916, 9.693, 6.188], [3.842, 1.937, 6.19], [7.755, 5.797, 6.147], [7.731, 9.674, 6.172], [7.72, 1.936, 6.154], [5.797, 5.742, 7.43], [1.945, 9.757, 7.494], [5.8, 1.891, 7.529], [1.912, 5.73, 7.563], [1.886, 1.913, 7.555], [5.842, 9.754, 7.594], [2.1, 7.759, 8.737], [6.026, 3.853, 8.868], [5.921, 7.655, 8.905], [1.724, 0.024, 8.938], [1.918, 3.8, 8.997], [5.784, 0.059, 9.049], [4.003, 3.697, 10.045], [0.261, 8.005, 10.12], [3.702, 11.602, 10.191], [3.934, 7.847, 10.24], [7.666, 0.197, 10.668], [6.205, 5.62, 10.684], [0.998, 3.454, 11.23], [0.779, 6.022, 11.384], [3.867, 5.768, 11.389], [6.958, 9.601, 11.412], [3.103, 9.654, 11.425], [3.744, 1.926, 11.605], [5.019, 9.644, 13.153], [4.91, 3.834, 13.157], [7.56, 7.741, 13.167], [2.377, 11.587, 13.172], [7.466, 4.74, 13.208], [7.478, 1.862, 13.226], [5.015, 6.728, 13.304], [2.334, 2.833, 13.342], [7.606, 10.742, 13.34], [2.334, 5.746, 13.373], [4.905, 1.002, 13.43], [2.375, 8.656, 13.446], [6.256, 8.689, 15.511], [3.676, 10.625, 15.536], [6.233, 2.899, 15.544], [3.651, 4.787, 15.548], [1.087, 0.962, 15.556], [6.234, 5.773, 15.497], [1.065, 6.733, 15.566], [1.098, 9.665, 15.527], [3.683, 7.732, 15.545], [6.256, 11.576, 15.561], [3.66, 1.905, 15.58], [1.041, 3.815, 15.582], [2.36, 2.876, 17.861], [2.375, 8.682, 17.845], [7.526, 4.811, 17.847], [4.949, 0.942, 17.855], [7.528, 10.617, 17.848], [4.955, 6.747, 17.837], [7.522, 1.902, 17.854], [7.524, 7.716, 17.818], [4.953, 3.851, 17.834], [2.369, 11.578, 17.838], [4.953, 9.653, 17.838], [2.368, 5.78, 17.838], [1.075, 0.944, 20.122], [1.078, 6.744, 20.092], [6.233, 2.866, 20.108], [3.661, 10.612, 20.118], [6.239, 8.693, 20.102], [3.656, 4.819, 20.097], [6.236, 11.58, 20.142], [6.237, 5.783, 20.112], [3.654, 1.906, 20.118], [1.08, 9.652, 20.111], [3.669, 7.732, 20.122], [1.065, 3.83, 20.127]]}, "structure_relaxed_in_r2scan": {"lattice_angstrom": [[7.738, 0.0, 0.0], [0.0, 11.608, 0.0], [2.365, 3.844, 37.146]], "species": ["Hf", "Hf", "Hf", "Hf", "Hf", "Ru", "Hf", "Ru", "Ru", "Ru", "Ru", "Ru", "Ru", "Ru", "Ru", "Ru", "Ru", "Ru", "Hf", "Hf", "Hf", "Hf", "Hf", "Hf", "P", "P", "P", "P", "P", "Hf", "Hf", "P", "Al", "Al", "Al", "Al", "Al", "Al", "P", "P", "P", "P", "P", "P", "Al", "Al", "Al", "Al", "Al", "Al", "P", "P", "P", "P", "P", "P", "Al", "Al", "Al", "Al", "Al", "Al", "P", "P", "P", "P", "P", "P", "Al", "Al", "Al", "Al", "Al", "Al", "P", "P", "P", "P", "P", "P", "Al", "Al", "Al", "Al", "Al", "Al", "P", "P", "P", "P", "P", "P", "Al", "Al", "Al", "Al", "Al", "Al", "P", "P", "P", "P", "P", "P", "Al", "Al", "Al", "Al", "Al", "Al", "P", "P", "P", "P", "P", "P", "Al", "Al", "Al", "Al", "Al", "Hf", "Al", "P", "P", "P", "P", "P", "Hf", "Hf", "Hf", "Hf", "Ru", "Hf", "Ru", "Ru", "Ru", "Hf", "Ru", "Ru", "Ru", "Ru", "Ru", "Ru", "Ru", "Hf", "Ru", "Hf", "Hf", "Hf", "Hf", "Hf", "Ru", "Ru", "Ru", "Ru", "Ru", "Ru", "Hf", "Hf", "Hf", "Hf", "Hf", "Hf", "Ru", "Ru", "Ru", "Ru", "Ru", "Ru", "Hf", "Hf", "Hf", "Hf", "Hf", "Hf"], "cartesian_positions_angstrom": [[0.008, 1.935, -14.849], [5.155, 3.874, -14.82], [2.6, 11.606, -14.818], [0.007, 7.738, -14.802], [2.586, 5.801, -14.707], [2.585, 2.936, -14.795], [5.168, 9.678, -14.704], [5.171, 0.936, -14.793], [5.157, 6.796, -14.79], [2.594, 8.68, -14.79], [0.003, 4.819, -14.782], [0.014, 10.66, -14.779], [1.278, 1.059, -12.699], [6.477, 2.813, -12.699], [1.278, 6.82, -12.605], [6.473, 8.652, -12.603], [3.914, 4.764, -12.55], [3.836, 10.718, -12.546], [6.434, 5.903, -12.578], [1.319, 9.575, -12.579], [3.879, 1.94, -12.501], [1.236, 3.872, -12.318], [3.877, 7.738, -12.28], [6.518, 11.606, -12.316], [0.008, 1.933, -10.581], [7.462, 9.76, -10.46], [0.272, 5.71, -10.453], [4.105, 5.875, -10.395], [3.64, 9.599, -10.396], [2.125, 0.165, -10.477], [5.643, 3.712, -10.471], [3.872, 1.948, -9.845], [6.07, 6.082, -9.007], [5.616, 9.685, -9.017], [2.125, 5.793, -9.019], [1.668, 9.397, -9.017], [1.803, 2.157, -8.684], [5.937, 1.715, -8.684], [1.857, 11.543, -7.629], [5.885, 3.936, -7.624], [5.813, 7.831, -7.523], [1.926, 7.65, -7.528], [5.789, 11.446, -7.418], [1.951, 4.034, -7.417], [3.785, -0.01, -6.18], [3.955, 3.878, -6.18], [3.868, 7.738, -6.16], [0.011, -0.026, -6.144], [-0.009, 3.896, -6.142], [0.001, 7.738, -6.15], [3.869, 1.935, -4.788], [3.869, 5.804, -4.788], [3.869, 9.673, -4.788], [0.0, 1.935, -4.788], [0.0, 5.804, -4.788], [0.0, 9.673, -4.788], [5.804, 9.673, -3.42], [5.804, 1.935, -3.42], [5.804, 5.804, -3.42], [1.935, 9.673, -3.42], [1.935, 1.935, -3.42], [1.935, 5.804, -3.42], [5.804, 11.608, -2.052], [5.804, 3.869, -2.052], [5.804, 7.738, -2.052], [1.935, 11.608, -2.052], [1.935, 3.869, -2.052], [1.935, 7.738, -2.052], [0.0, 7.738, -0.684], [0.0, 0.0, -0.684], [0.0, 3.869, -0.684], [3.869, 7.738, -0.684], [3.869, 0.0, -0.684], [3.869, 3.869, -0.684], [0.0, 9.673, 0.684], [0.0, 1.935, 0.684], [0.0, 5.804, 0.684], [3.869, 9.673, 0.684], [3.869, 1.935, 0.684], [3.869, 5.804, 0.684], [1.935, 5.804, 2.052], [1.935, 9.673, 2.052], [1.935, 1.935, 2.052], [5.804, 5.804, 2.052], [5.804, 9.673, 2.052], [5.804, 1.935, 2.052], [1.935, 7.738, 3.42], [1.935, 11.608, 3.42], [1.935, 3.869, 3.42], [5.804, 7.738, 3.42], [5.804, 11.608, 3.42], [5.804, 3.869, 3.42], [3.869, 3.869, 4.788], [3.869, 7.738, 4.788], [3.869, 0.0, 4.788], [7.738, 3.869, 4.788], [7.738, 7.738, 4.788], [7.738, 0.0, 4.788], [3.832, 5.789, 6.161], [3.918, 9.688, 6.176], [3.852, 1.937, 6.169], [7.758, 5.798, 6.148], [7.738, 9.673, 6.163], [7.722, 1.936, 6.144], [5.799, 5.754, 7.453], [1.953, 9.742, 7.507], [5.799, 1.901, 7.534], [1.914, 5.732, 7.584], [1.899, 1.902, 7.545], [5.844, 9.762, 7.598], [2.105, 7.752, 8.768], [6.041, 3.863, 8.875], [5.916, 7.682, 8.899], [1.759, 0.018, 8.928], [1.936, 3.782, 8.977], [5.808, 0.067, 9.032], [4.004, 3.682, 10.043], [0.261, 8.007, 10.157], [3.738, 11.616, 10.206], [3.949, 7.837, 10.304], [7.696, 0.275, 10.653], [6.186, 5.661, 10.718], [0.835, 3.384, 11.145], [0.764, 5.977, 11.382], [3.852, 5.712, 11.398], [6.952, 9.655, 11.393], [3.077, 9.674, 11.412], [3.762, 1.93, 11.621], [5.006, 9.657, 13.149], [4.901, 3.82, 13.197], [7.557, 7.748, 13.172], [2.404, 11.593, 13.185], [7.435, 4.729, 13.21], [7.48, 1.844, 13.223], [5.012, 6.768, 13.307], [2.325, 2.824, 13.321], [7.643, 10.747, 13.372], [2.331, 5.783, 13.372], [4.903, 0.995, 13.452], [2.35, 8.636, 13.462], [6.252, 8.676, 15.528], [3.68, 10.634, 15.554], [6.227, 2.895, 15.546], [3.641, 4.784, 15.56], [1.081, 0.963, 15.566], [6.236, 5.782, 15.481], [1.07, 6.742, 15.578], [1.098, 9.657, 15.537], [3.688, 7.738, 15.536], [6.256, 11.56, 15.556], [3.649, 1.902, 15.586], [1.038, 3.825, 15.569], [2.365, 2.88, 17.839], [2.376, 8.682, 17.834], [7.528, 4.81, 17.826], [4.953, 0.944, 17.842], [7.529, 10.62, 17.836], [4.954, 6.744, 17.826], [7.525, 1.899, 17.819], [7.524, 7.713, 17.799], [4.959, 3.851, 17.806], [2.37, 11.579, 17.813], [4.951, 9.654, 17.816], [2.376, 5.783, 17.81], [1.078, 0.946, 20.086], [1.084, 6.745, 20.06], [6.238, 2.869, 20.084], [3.663, 10.612, 20.082], [6.243, 8.693, 20.077], [3.662, 4.812, 20.064], [6.241, 11.582, 20.124], [6.241, 5.782, 20.098], [3.659, 1.907, 20.096], [1.085, 9.651, 20.092], [3.674, 7.733, 20.1], [1.069, 3.827, 20.101]]}}, {"contact_face": "(100)", "contact_strains_percent": [6.4, -5.6], "area_angstrom2": 104.8, "formula": "Al56Hf50P67Ru40", "electron_barrier_eV": 0.64, "hole_barrier_eV": 1.62, "interface_energy_J_per_m2": 0.99, "rough_electron_barriers_at_the_semiconductors_upper_and_lower_faces_from_the_field_in_its_middle_eV": [0.74, 0.54], "k_mesh": [4, 2, 1], "largest_force_eV_per_angstrom": 0.114, "relaxation_settled": true, "thickest_mixed_layer_angstrom": 0.0, "contact_atoms": 90, "contact_atoms_over_3.6_angstrom_from_the_semiconductors": 57, "structure_from_the_learned_potential": {"lattice_angstrom": [[3.869, 7.738, 0.0], [-11.608, 3.869, 0.0], [1.006, 1.834, 38.758]], "species": ["Hf", "Hf", "Hf", "Hf", "Hf", "Hf", "Hf", "Hf", "Hf", "Hf", "Ru", "Ru", "Ru", "Ru", "Ru", "Ru", "Ru", "Ru", "Ru", "Ru", "Hf", "Hf", "Hf", "Hf", "Hf", "Hf", "Hf", "Hf", "Hf", "Hf", "P", "P", "P", "P", "P", "P", "P", "P", "P", "Al", "Al", "Al", "Al", "Al", "Al", "Al", "P", "P", "P", "P", "P", "P", "P", "Al", "Al", "Al", "Al", "Al", "Al", "Al", "P", "P", "P", "P", "P", "P", "P", "Al", "Al", "Al", "Al", "Al", "Al", "Al", "P", "P", "P", "P", "P", "P", "P", "Al", "Al", "Al", "Al", "Al", "Al", "Al", "P", "P", "P", "P", "P", "P", "P", "Al", "Al", "Al", "Al", "Al", "Al", "Al", "P", "P", "P", "P", "P", "P", "P", "Al", "Al", "Al", "Al", "Al", "Al", "Al", "P", "P", "P", "P", "P", "P", "P", "Al", "Al", "Al", "Al", "Al", "Al", "Al", "P", "P", "P", "P", "P", "P", "P", "Al", "Al", "Al", "Al", "Al", "Al", "Al", "P", "P", "P", "P", "P", "P", "P", "P", "P", "Hf", "Hf", "Hf", "Hf", "Hf", "Hf", "Hf", "Hf", "Hf", "Hf", "Ru", "Ru", "Ru", "Ru", "Ru", "Ru", "Ru", "Ru", "Ru", "Ru", "Hf", "Hf", "Hf", "Hf", "Hf", "Hf", "Hf", "Hf", "Hf", "Hf", "Ru", "Ru", "Ru", "Ru", "Ru", "Ru", "Ru", "Ru", "Ru", "Ru", "Hf", "Hf", "Hf", "Hf", "Hf", "Hf", "Hf", "Hf", "Hf", "Hf", "Ru", "Ru", "Ru", "Ru", "Ru", "Ru", "Ru", "Ru", "Ru", "Ru"], "cartesian_positions_angstrom": [[-4.838, 1.94, -15.469], [-2.906, 5.79, -15.478], [3.304, 7.345, -15.441], [-7.176, 8.126, -15.439], [-1.734, 2.701, -15.447], [-6.008, 5.03, -15.44], [-9.085, 4.242, -15.408], [1.342, 3.486, -15.409], [-4.069, 8.889, -15.398], [0.194, 6.579, -15.397], [-3.869, 3.865, -13.883], [1.188, 8.508, -13.871], [-5.06, 6.959, -13.871], [0.405, 1.553, -13.87], [-8.149, 6.173, -13.866], [-1.938, 7.734, -13.85], [2.31, 5.422, -13.754], [-6.18, 10.046, -13.754], [-0.753, 4.625, -13.72], [-6.989, 3.106, -13.716], [-4.832, 2.112, -12.242], [-2.908, 5.621, -12.247], [3.519, 7.438, -12.16], [-7.389, 8.032, -12.162], [-1.797, 2.476, -12.063], [-5.946, 5.253, -12.058], [-8.915, 4.388, -12.009], [1.174, 3.342, -12.017], [-4.165, 8.637, -12.003], [0.297, 6.832, -12.006], [-1.933, 7.734, -11.344], [-0.874, 4.652, -11.066], [-6.867, 3.078, -11.059], [2.254, 5.509, -11.058], [-6.125, 9.957, -11.057], [-7.849, 6.224, -10.287], [0.108, 1.508, -10.286], [-4.305, 6.195, -10.194], [-3.433, 1.548, -10.191], [-5.553, 1.987, -9.119], [-2.179, 5.753, -9.123], [-9.673, 5.804, -8.825], [-6.059, 5.857, -8.74], [-1.677, 1.88, -8.737], [-6.467, 9.684, -8.667], [2.599, 5.796, -8.672], [-1.934, 7.741, -7.741], [-1.937, 3.925, -7.577], [-5.801, 3.815, -7.576], [-9.73, 7.74, -7.497], [-9.618, 3.872, -7.493], [-5.829, 7.771, -7.431], [1.962, 7.705, -7.429], [0.04, 0.002, -6.115], [-0.035, 3.894, -6.14], [-7.703, 3.845, -6.139], [-7.778, 7.738, -6.117], [-0.041, 7.732, -6.193], [-3.868, 3.869, -6.166], [-3.828, 7.744, -6.194], [0.0, 1.935, -4.788], [0.0, 5.804, -4.788], [-7.738, 5.804, -4.788], [-7.738, 9.673, -4.788], [-3.869, 1.935, -4.788], [-3.869, 5.804, -4.788], [-3.869, 9.673, -4.788], [-5.804, 9.673, -3.42], [-9.673, 5.804, -3.42], [-1.935, 9.673, -3.42], [-5.804, 5.804, -3.42], [1.935, 5.804, -3.42], [-1.935, 1.935, -3.42], [-1.935, 5.804, -3.42], [-9.673, 3.869, -2.052], [1.935, 3.869, -2.052], [-5.804, 3.869, -2.052], [-5.804, 7.738, -2.052], [1.935, 7.738, -2.052], [-1.935, 3.869, -2.052], [-1.935, 7.738, -2.052], [-3.869, 7.738, -0.684], [-7.738, 3.869, -0.684], [0.0, 7.738, -0.684], [-3.869, 3.869, -0.684], [-7.738, 7.738, -0.684], [0.0, 0.0, -0.684], [0.0, 3.869, -0.684], [-3.869, 9.673, 0.684], [-7.738, 5.804, 0.684], [-3.869, 1.935, 0.684], [-3.869, 5.804, 0.684], [-7.738, 9.673, 0.684], [0.0, 1.935, 0.684], [0.0, 5.804, 0.684], [-1.935, 5.804, 2.052], [-5.804, 1.935, 2.052], [1.935, 5.804, 2.052], [-1.935, 1.935, 2.052], [-5.804, 5.804, 2.052], [-5.804, 9.673, 2.052], [-9.673, 5.804, 2.052], [-1.935, 7.738, 3.42], [-5.804, 3.869, 3.42], [1.935, 7.738, 3.42], [-1.935, 3.869, 3.42], [-5.804, 7.738, 3.42], [-9.673, 3.869, 3.42], [1.935, 3.869, 3.42], [0.0, 3.869, 4.788], [0.0, 7.738, 4.788], [-7.738, 7.738, 4.788], [0.0, 0.0, 4.788], [-3.869, 3.869, 4.788], [-3.869, 7.738, 4.788], [-7.738, 3.869, 4.788], [-0.001, 5.796, 6.162], [-3.896, 1.925, 6.15], [-7.736, 9.677, 6.227], [0.017, 1.924, 6.154], [-3.858, 5.808, 6.147], [-3.86, 9.682, 6.159], [-7.755, 5.812, 6.156], [-1.942, 1.91, 7.464], [-5.803, 5.809, 7.481], [-1.932, 5.82, 7.524], [-1.949, 9.632, 7.544], [-9.672, 5.818, 7.548], [-5.751, 9.742, 7.57], [1.895, 5.758, 7.578], [-1.938, 3.845, 8.8], [-5.728, 7.75, 8.838], [-5.812, 3.861, 8.846], [1.862, 7.744, 8.871], [-1.951, 7.714, 8.994], [1.878, 3.816, 9.012], [-9.61, 3.956, 9.017], [-3.859, 3.805, 10.184], [-7.661, 7.768, 10.216], [-0.07, 0.079, 10.237], [-3.904, 7.345, 10.343], [-0.007, 8.008, 10.353], [-0.156, 3.762, 10.37], [-7.605, 4.11, 10.398], [-6.626, 6.012, 11.466], [-7.724, 9.718, 11.473], [-1.102, 1.844, 11.541], [-3.133, 5.482, 11.755], [-4.571, 2.12, 11.78], [0.238, 6.523, 12.288], [-4.064, 8.743, 12.327], [-9.06, 4.099, 12.569], [1.46, 3.432, 12.591], [-0.825, 4.354, 13.212], [-6.816, 3.082, 13.327], [-1.919, 7.586, 13.381], [-5.011, 6.609, 13.428], [-2.697, 0.948, 13.434], [2.343, 5.572, 13.506], [-6.155, 9.735, 13.514], [0.431, 1.301, 13.532], [-8.081, 6.234, 13.565], [-3.82, 3.798, 13.621], [0.198, 6.528, 15.057], [-4.002, 8.753, 15.065], [-9.02, 4.117, 15.152], [1.357, 3.412, 15.155], [-4.82, 1.82, 15.169], [-2.856, 5.72, 15.186], [-5.945, 4.891, 15.194], [-1.731, 2.64, 15.198], [3.322, 7.274, 15.224], [-7.123, 8.012, 15.226], [-0.73, 4.556, 16.726], [-6.934, 2.978, 16.748], [-1.899, 7.634, 16.745], [1.187, 8.416, 16.783], [-4.992, 6.845, 16.785], [2.349, 5.339, 16.794], [-6.152, 9.935, 16.799], [0.42, 1.442, 16.802], [-8.094, 6.092, 16.813], [-3.832, 3.761, 16.849], [-9.053, 4.144, 18.421], [-4.807, 1.828, 18.44], [-5.967, 4.92, 18.446], [-7.126, 8.021, 18.449], [3.324, 7.249, 18.458], [-1.701, 2.607, 18.431], [-2.861, 5.7, 18.426], [-4.021, 8.788, 18.401], [1.386, 3.388, 18.409], [0.223, 6.479, 18.413], [-8.091, 6.088, 20.069], [-3.83, 3.765, 20.061], [-4.997, 6.858, 20.052], [-6.157, 9.95, 20.06], [0.42, 1.446, 20.058], [-0.736, 4.54, 20.034], [-1.902, 7.631, 20.033], [-6.929, 2.987, 20.054], [2.36, 5.313, 20.066], [1.196, 8.41, 20.064], [-9.051, 4.147, 21.692], [-4.802, 1.828, 21.686], [-5.966, 4.922, 21.709], [-7.127, 8.02, 21.678], [3.32, 7.251, 21.706], [-1.703, 2.604, 21.667], [-2.864, 5.699, 21.653], [-4.026, 8.793, 21.658], [1.395, 3.379, 21.663], [0.232, 6.476, 21.698]]}, "structure_relaxed_in_r2scan": {"lattice_angstrom": [[3.869, 7.738, 0.0], [-11.608, 3.869, 0.0], [1.011, 1.833, 38.657]], "species": ["Hf", "Hf", "Hf", "Hf", "Hf", "Hf", "Hf", "Hf", "Hf", "Hf", "Ru", "Ru", "Ru", "Ru", "Ru", "Ru", "Ru", "Ru", "Ru", "Ru", "Hf", "Hf", "Hf", "Hf", "Hf", "Hf", "Hf", "Hf", "Hf", "Hf", "P", "P", "P", "P", "P", "P", "P", "P", "P", "Al", "Al", "Al", "Al", "Al", "Al", "Al", "P", "P", "P", "P", "P", "P", "P", "Al", "Al", "Al", "Al", "Al", "Al", "Al", "P", "P", "P", "P", "P", "P", "P", "Al", "Al", "Al", "Al", "Al", "Al", "Al", "P", "P", "P", "P", "P", "P", "P", "Al", "Al", "Al", "Al", "Al", "Al", "Al", "P", "P", "P", "P", "P", "P", "P", "Al", "Al", "Al", "Al", "Al", "Al", "Al", "P", "P", "P", "P", "P", "P", "P", "Al", "Al", "Al", "Al", "Al", "Al", "Al", "P", "P", "P", "P", "P", "P", "P", "Al", "Al", "Al", "Al", "Al", "Al", "Al", "P", "P", "P", "P", "P", "P", "P", "Al", "Al", "Al", "Al", "Al", "Al", "Al", "P", "P", "P", "P", "P", "P", "P", "P", "P", "Hf", "Hf", "Hf", "Hf", "Hf", "Hf", "Hf", "Hf", "Hf", "Hf", "Ru", "Ru", "Ru", "Ru", "Ru", "Ru", "Ru", "Ru", "Ru", "Ru", "Hf", "Hf", "Hf", "Hf", "Hf", "Hf", "Hf", "Hf", "Hf", "Hf", "Ru", "Ru", "Ru", "Ru", "Ru", "Ru", "Ru", "Ru", "Ru", "Ru", "Hf", "Hf", "Hf", "Hf", "Hf", "Hf", "Hf", "Hf", "Hf", "Hf", "Ru", "Ru", "Ru", "Ru", "Ru", "Ru", "Ru", "Ru", "Ru", "Ru"], "cartesian_positions_angstrom": [[-4.837, 1.926, -15.412], [-2.909, 5.799, -15.421], [3.296, 7.348, -15.391], [-7.176, 8.118, -15.384], [-1.736, 2.699, -15.391], [-6.012, 5.026, -15.38], [-9.087, 4.237, -15.335], [1.343, 3.49, -15.344], [-4.061, 8.895, -15.332], [0.186, 6.571, -15.335], [-3.872, 3.863, -13.858], [1.206, 8.484, -13.829], [-5.08, 6.979, -13.83], [0.419, 1.548, -13.843], [-8.171, 6.183, -13.834], [-1.937, 7.731, -13.858], [2.297, 5.438, -13.743], [-6.169, 10.026, -13.746], [-0.764, 4.617, -13.718], [-6.985, 3.113, -13.702], [-4.829, 2.114, -12.218], [-2.921, 5.617, -12.224], [3.51, 7.462, -12.151], [-7.385, 8.009, -12.148], [-1.803, 2.495, -12.043], [-5.942, 5.231, -12.036], [-8.899, 4.394, -11.936], [1.157, 3.334, -11.948], [-4.174, 8.642, -11.96], [0.3, 6.826, -11.956], [-1.938, 7.733, -11.395], [-0.9, 4.626, -11.021], [-6.844, 3.1, -10.997], [2.265, 5.509, -11.053], [-6.141, 9.959, -11.06], [-7.863, 6.224, -10.269], [0.126, 1.508, -10.272], [-4.291, 6.315, -10.177], [-3.452, 1.418, -10.177], [-5.55, 1.971, -9.121], [-2.19, 5.773, -9.129], [-9.674, 5.803, -8.807], [-6.048, 5.85, -8.746], [-1.69, 1.886, -8.751], [-6.46, 9.686, -8.67], [2.586, 5.791, -8.671], [-1.935, 7.739, -7.728], [-1.946, 3.928, -7.593], [-5.79, 3.812, -7.584], [-9.741, 7.742, -7.492], [-9.604, 3.865, -7.493], [-5.832, 7.771, -7.437], [1.962, 7.707, -7.436], [0.043, 0.004, -6.126], [-0.053, 3.895, -6.148], [-7.686, 3.844, -6.146], [-7.781, 7.734, -6.125], [-0.044, 7.734, -6.2], [-3.867, 3.87, -6.175], [-3.826, 7.743, -6.2], [0.0, 1.935, -4.788], [0.0, 5.804, -4.788], [-7.738, 5.804, -4.788], [-7.738, 9.673, -4.788], [-3.869, 1.935, -4.788], [-3.869, 5.804, -4.788], [-3.869, 9.673, -4.788], [-5.804, 9.673, -3.42], [-9.673, 5.804, -3.42], [-1.935, 9.673, -3.42], [-5.804, 5.804, -3.42], [1.935, 5.804, -3.42], [-1.935, 1.935, -3.42], [-1.935, 5.804, -3.42], [-9.673, 3.869, -2.052], [1.935, 3.869, -2.052], [-5.804, 3.869, -2.052], [-5.804, 7.738, -2.052], [1.935, 7.738, -2.052], [-1.935, 3.869, -2.052], [-1.935, 7.738, -2.052], [-3.869, 7.738, -0.684], [-7.738, 3.869, -0.684], [0.0, 7.738, -0.684], [-3.869, 3.869, -0.684], [-7.738, 7.738, -0.684], [0.0, 0.0, -0.684], [0.0, 3.869, -0.684], [-3.869, 9.673, 0.684], [-7.738, 5.804, 0.684], [-3.869, 1.935, 0.684], [-3.869, 5.804, 0.684], [-7.738, 9.673, 0.684], [0.0, 1.935, 0.684], [0.0, 5.804, 0.684], [-1.935, 5.804, 2.052], [-5.804, 1.935, 2.052], [1.935, 5.804, 2.052], [-1.935, 1.935, 2.052], [-5.804, 5.804, 2.052], [-5.804, 9.673, 2.052], [-9.673, 5.804, 2.052], [-1.935, 7.738, 3.42], [-5.804, 3.869, 3.42], [1.935, 7.738, 3.42], [-1.935, 3.869, 3.42], [-5.804, 7.738, 3.42], [-9.673, 3.869, 3.42], [1.935, 3.869, 3.42], [0.0, 3.869, 4.788], [0.0, 7.738, 4.788], [-7.738, 7.738, 4.788], [0.0, 0.0, 4.788], [-3.869, 3.869, 4.788], [-3.869, 7.738, 4.788], [-7.738, 3.869, 4.788], [-0.009, 5.799, 6.155], [-3.915, 1.92, 6.147], [-7.735, 9.682, 6.215], [0.009, 1.922, 6.147], [-3.862, 5.812, 6.149], [-3.846, 9.687, 6.152], [-7.756, 5.813, 6.149], [-1.96, 1.886, 7.457], [-5.81, 5.83, 7.488], [-1.936, 5.82, 7.538], [-1.953, 9.633, 7.576], [-9.678, 5.835, 7.54], [-5.74, 9.766, 7.549], [1.89, 5.758, 7.566], [-1.956, 3.818, 8.766], [-5.702, 7.792, 8.814], [-5.833, 3.882, 8.869], [1.83, 7.726, 8.879], [-1.945, 7.708, 9.038], [1.874, 3.828, 8.989], [-9.632, 3.974, 9.002], [-3.854, 3.818, 10.174], [-7.654, 7.85, 10.165], [-0.092, 0.099, 10.224], [-3.922, 7.328, 10.365], [0.002, 8.022, 10.413], [-0.168, 3.803, 10.325], [-7.657, 4.29, 10.356], [-6.638, 6.132, 11.404], [-7.729, 9.751, 11.462], [-1.086, 1.832, 11.531], [-3.113, 5.466, 11.742], [-4.556, 2.168, 11.769], [0.256, 6.521, 12.394], [-4.05, 8.698, 12.378], [-8.978, 4.055, 12.561], [1.498, 3.4, 12.582], [-0.782, 4.288, 13.038], [-6.772, 2.988, 13.412], [-1.938, 7.494, 13.445], [-5.044, 6.597, 13.423], [-2.677, 0.958, 13.421], [2.367, 5.539, 13.525], [-6.149, 9.726, 13.508], [0.477, 1.272, 13.5], [-8.066, 6.212, 13.559], [-3.788, 3.817, 13.641], [0.199, 6.557, 15.102], [-3.99, 8.723, 15.109], [-9.004, 4.089, 15.183], [1.391, 3.394, 15.175], [-4.824, 1.817, 15.185], [-2.856, 5.712, 15.22], [-5.93, 4.865, 15.206], [-1.743, 2.641, 15.191], [3.332, 7.267, 15.221], [-7.103, 7.993, 15.226], [-0.709, 4.546, 16.659], [-6.924, 2.961, 16.74], [-1.894, 7.624, 16.744], [1.197, 8.418, 16.743], [-4.993, 6.839, 16.761], [2.361, 5.32, 16.769], [-6.147, 9.942, 16.772], [0.423, 1.451, 16.759], [-8.09, 6.07, 16.788], [-3.818, 3.755, 16.824], [-9.045, 4.134, 18.415], [-4.795, 1.818, 18.421], [-5.964, 4.911, 18.429], [-7.118, 8.01, 18.424], [3.334, 7.246, 18.432], [-1.683, 2.603, 18.407], [-2.856, 5.697, 18.421], [-4.021, 8.783, 18.387], [1.395, 3.379, 18.393], [0.235, 6.47, 18.383], [-8.089, 6.082, 20.04], [-3.821, 3.757, 20.031], [-4.995, 6.853, 20.018], [-6.151, 9.947, 20.027], [0.424, 1.448, 20.017], [-0.728, 4.534, 19.99], [-1.897, 7.629, 20.01], [-6.92, 2.981, 20.027], [2.369, 5.306, 20.03], [1.204, 8.407, 20.021], [-9.052, 4.147, 21.658], [-4.796, 1.825, 21.632], [-5.962, 4.917, 21.664], [-7.12, 8.01, 21.629], [3.324, 7.245, 21.66], [-1.701, 2.598, 21.621], [-2.862, 5.696, 21.617], [-4.023, 8.794, 21.616], [1.396, 3.384, 21.617], [0.236, 6.474, 21.645]]}}], "notes_on_the_results": {"notes": ["in cells 1, 2, 3 and 4 the two interfaces together are rich in the semiconductor's anions, as the search could choose among a face's endings and add atoms; a real contact with fewer to draw on could have another barrier", "the search could add or remove atoms at the chemical potentials given, as if from a reservoir, and the interface energy includes what that gained; had the two crystals been their only source, with pure elements left over, the same cells would give 1.95 J/m², or less if those elements reacted in turn"]}, "run_times": ["structure search with the learned potential PET-MAD, 6 runs (148 to 213 atoms): 508 to 1,277 s each on 16 vCPUs (AMD EPYC, Intel Xeon).", "r²SCAN relaxation in our DFT code, 4 runs (171 to 213 atoms): 279 to 1,211 s each on 16 vCPUs (Intel Xeon).", "r²SCAN single point in our DFT code (171 atoms): 693 s on 16 vCPUs (AMD EPYC).", "r²SCAN single point in our DFT code, 3 runs (176 to 213 atoms): 205 to 511 s each on 16 vCPUs (AMD EPYC, Intel Xeon)."]}